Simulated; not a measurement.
{"formula": "Ba2UO2N2", "space_group": "I4/mmm", "property": "Bader charges", "method": {"name": "r²SCAN, with Bader's analysis of the density", "program": "our DFT code", "known_error": "In our tests on over 100 crystals, our DFT code's and VASP's mean charges of an element differed by 0.01 e in the median, and by about 0.3 e at most, in perchlorates, where our DFT code's match a calculation with all the electrons."}, "notes": ["A Bader charge is not an oxidation state: in a salt it's usually smaller, and in an alloy it also counts how the atoms share the space.", "Our own script averages the atoms' charges, and gives any maximum of the density on a bond between two like atoms of a non-metal or metalloid to those atoms.", "The values leave out spin–orbit coupling.", "The remaining notes are on the crystal's structure and ground state.", "In our tests against measurement, r²SCAN bound U₂N₃ too strongly, by 0.12 to 0.15 eV per atom, though it had UN's formation energy right.", "The gap in r²SCAN is typically 20 to 30% too narrow, by our tests.", "With spin–orbit coupling a gap in r²SCAN is usually too narrow, so it needn't be nearer the real one than the gap without."], "values": {"mean_charges_e": {"Ba": 1.51, "U": 2.61, "O": -1.34, "N": -1.48}, "mean_basin_volumes_Å3": {"Ba": 25.1, "U": 14.4, "O": 17.1, "N": 13.9}}, "structure": {"cell": {"a": 4.281, "c": 13.803}, "sites": [["Ba", "4e", 0, 0, 0.352], ["U", "2a", 0, 0, 0], ["O", "4e", 0, 0, 0.1587], ["N", "4c", 0, 0.5, 0]], "relaxed_in": "r²SCAN", "starting_structure": "a calculated one from the Alexandria database"}, "ground_state": {"method": "r²SCAN", "program": "our DFT code", "energy_above_hull_meV_per_atom": 0, "magnetic_order": "none"}, "run_times": {"this_property": ["Our DFT code, r²SCAN single point with Bader charges (7 atoms, 288 k-points): 26 s on 4 vCPUs (Intel Xeon)."]}}